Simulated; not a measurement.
{"formula": "BaSrTiO4", "space_group": "I4mm", "property": "piezoelectric response", "method": {"name": "r²SCAN, from the Berry phases and stresses of strained cells, the Born charges and the vibrations at Γ, at 0 K", "program": "dft", "known_error": "In our tests of r²SCAN on three crystals like wurtzite, d₃₃ was 2 to 20% from the measured one, and a soft crystal's coefficients, or those whose electrons' and atoms' parts largely cancel, can be much further off."}, "notes": ["The coefficients are the independent ones of one domain, in Voigt's notation, with x along a and y in the plane of a and b. e is for a held strain, and d for a free crystal. Both change sign in the inverted crystal.", "The remaining notes are on the crystal's structure and ground state.", "The gap in r²SCAN is typically 20 to 30% too narrow, by our tests."], "caution": "Some of these results are doubtful; see the notes after them.", "values": {"largest_longitudinal_e_C_per_m2": null, "largest_longitudinal_d_pC_per_N": null, "largest_shear_d_pC_per_N": null, "size_of_hydrostatic_d_pC_per_N": null, "largest_longitudinal_g_mV_m_per_N": null, "largest_thickness_coupling_k2_percent": null, "largest_shear_thickness_coupling_k2_percent": null, "largest_clamped_film_e31f_C_per_m2": null, "largest_harvesting_figure_GPa": null, "e_C_per_m2": null, "d_pC_per_N": null}, "structure": {"cell": {"a": 3.95, "c": 13}, "sites": [["Ba", "2a", 0, 0, 0], ["Sr", "2a", 0, 0, 0.2888], ["Ti", "2a", 0, 0, 0.6498], ["O", "2a", 0, 0, 0.4952], ["O", "2a", 0, 0, 0.8003], ["O", "4b", 0, 0.5, 0.1524]], "relaxed_in": "r²SCAN", "starting_structure": "a calculated one from the Alexandria database"}, "ground_state": {"method": "r²SCAN", "program": "dft", "energy_above_hull_meV_per_atom": 24, "magnetic_order": "none"}, "notes_on_the_results": {"notes": ["The numbers that follow are only as calculated, and are too unsure to count as results. A small error in the forces would change the coefficients e by more than a quarter, mostly through the vibration at 47 cm⁻¹. That vibration's kinetic energy is 61% O and 30% Ti.", "Piezoelectric stress coefficients, with x along a and y in the plane of a and b: e₁₅ = 6.22, e₃₁ = −0.09 and e₃₃ = −0.90 C/m². Strain coefficients, for a free crystal, as calculated but too unsure to count: d₁₅ = 133, d₃₁ = 1.0 and d₃₃ = −5.3 pC/N.", "Elastic constants, with the atoms free and no field: C₁₁ = 234, C₁₂ = 75.6, C₁₃ = 73.9, C₃₃ = 196, C₄₄ = 46.9 and C₆₆ = 89.9 GPa.", "The longitudinal e is largest in size along any direction 56° from c, at +4.59 C/m². Of that, −0.04 comes from the electrons with the atoms held, and +4.63 from the atoms' shifts, which follow the vibration at 47 cm⁻¹ (61% O and 30% Ti, by kinetic energy).", "The coupling k² of a plate's longitudinal thickness vibration is too unsure to count as a result, since a strain or a vibration is so soft that a small error in its stiffness would change it by more than a quarter. A shear thickness vibration's k² is too unsure to count as a result, since a small error in the forces would change it by more than a quarter.", "A clamped film's transverse coefficient e₃₁,f is too unsure to count as a result, since a small error in the forces would change it by more than a quarter.", "The strain coefficients d are too unsure to count one by one, since together they would change by more than a quarter with C₁₁, C₂₂, … C₆₆ each 1 GPa stiffer and the vibrations stiffer by their likely error. Most of that change comes from the vibrations, the lowest of which is at 47 cm⁻¹. So stiffened, the largest longitudinal d would be 22.9 pC/N and the largest shear coefficient would be 60.9 pC/N. A plate's largest voltage coefficient g is less sensitive, and is 27.2 mV m/N in size, with the field along c. The hydrostatic coefficient, which is the polarisation that an equal pressure on all sides gives, is less sensitive, and is 3.4 pC/N in size. For a field along the polar axis, in whichever sense gives the larger result, the least of the three principal strain coefficients is −1.0 pC/N.", "Those oversensitive figures came out as follows: the longitudinal k² 2.8%, the shear k² 12.5%, e₃₁,f 7.53 C/m², e₃₁,f²/ε 15.2 GPa, the largest longitudinal d 50.4 pC/N and the largest shear coefficient 132.7 pC/N."]}, "run_times": {"this_property": ["r²SCAN DFPT Γ-point phonons, permittivity and Born charges with their ground state (7 atoms, 147 k-points, further k-points of its own for the field's response): 12 s on 16 vCPUs (AMD EPYC).", "r²SCAN single point with Berry-phase polarisation, 5 runs (7 atoms, 7×7×7 k-mesh): 10 to 16 s each on 4 vCPUs (AMD EPYC), summing to 64 s.", "Together these used 7.5 vCPU-minutes."]}}